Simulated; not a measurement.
{"formula": "TbWO4Br", "space_group": "P-1", "property": "elastic stiffness", "method": {"name": "r²SCAN, from the stresses under strains of about 1% with the atoms relaxed, at 0 K", "program": "our DFT code", "known_error": "In our tests of r²SCAN on semiconductors and insulators without moments, the bulk modulus was typically 6% from the measured one (167 crystals), and the shear modulus 4%, mostly too high (57)."}, "notes": ["The constants are the independent ones, in Voigt's notation, with x along a and y in the plane of a and b.", "The first three moduli are a polycrystal's, as Hill's means of Reuss's and Voigt's bounds, and they give the sound speeds and the Debye temperature. The hydrostatic bulk modulus is a single crystal's, in the limit of zero pressure. The minimum conductivity is Cahill's estimate of what vibrations alone would carry in the same solid fully disordered, at high temperature, and isn't the crystal's.", "An elastically stable crystal can still have unstable vibrations.", "With 4f held in the core, any softening from those electrons' order or their response to a strain is left out. In our tests on 19 such crystals of trivalent lanthanides, eight of them elements, the bulk modulus was typically 4% from the measured one.", "The values leave out spin–orbit coupling.", "The remaining notes are on the crystal's structure and ground state.", "Tb is calculated as trivalent, with its 4f electrons held in the core, so their moment and levels are left out. Its PAW file is pslibrary's, regenerated with an added f projector that was set by agreement with VASP.", "Tb's filled 4f level can really lie above the anions' bands, and narrow the gap greatly.", "The gap in r²SCAN is usually too narrow, unless a real 4f level lies inside it.", "The ground state's values with spin–orbit coupling are our DFT code's without it, plus the changes that VASP finds in r²SCAN, since our DFT code can't add it with our PAW files that hold 4f electrons in the core."], "caution": "Some of these results are doubtful; see the notes after them.", "values": {"bulk_modulus_GPa": 47.0, "shear_modulus_GPa": 22.6, "young_modulus_GPa": 58.4, "poisson_ratio": 0.29, "elastically_stable": true, "elastic_constants_GPa": {"C11": 84.1, "C12": 8.8, "C13": 35.5, "C22": 123, "C23": 19.5, "C33": 116, "C44": 12.2, "C55": 27.0, "C66": 14.4, "C14": -6.7, "C15": 8.0, "C16": 8.6, "C24": 0.4, "C25": 0.3, "C26": 4.9, "C34": 4.0, "C35": 4.8, "C36": 0.4, "C45": 2.3, "C46": 3.7, "C56": 2.2}, "density_g_per_cm3": 6.42, "hydrostatic_bulk_modulus_GPa": 44.0, "bulk_modulus_bounds_GPa": [44.0, 50.0], "shear_modulus_bounds_GPa": [17.2, 28.0], "universal_anisotropy_index": 3.3, "bulk_over_shear_modulus": 2.08, "young_moduli_along_x_y_z_GPa": [57.3, 118, 91.4], "linear_compressibilities_along_x_y_z_per_TPa": [11.9, 7.12, 3.69], "longitudinal_sound_speed_km_per_s": 3.47, "transverse_sound_speed_km_per_s": 1.87, "mean_sound_speed_km_per_s": 2.09, "debye_temperature_K": 238, "minimum_lattice_thermal_conductivity_W_per_m_K": 0.58}, "structure": {"cell": {"a": 6.948, "b": 7.26, "c": 10.932, "alpha": 103.37, "beta": 108.1, "gamma": 94.36}, "sites": [["Tb", "2i", 0.1207, 0.3398, 0.2342], ["Tb", "2i", 0.1611, 0.1097, 0.7321], ["W", "2i", 0.2263, 0.8157, 0.1328], ["W", "2i", 0.2686, 0.5886, 0.6256], ["O", "2i", 0.0951, 0.011, 0.1821], ["O", "2i", 0.1386, 0.6359, 0.1982], ["O", "2i", 0.1568, 0.7838, 0.7018], ["O", "2i", 0.1571, 0.7345, 0.9579], ["O", "2i", 0.1622, 0.5046, 0.4485], ["O", "2i", 0.2264, 0.4017, 0.6975], ["O", "2i", 0.4653, 0.3472, 0.3328], ["O", "2i", 0.5053, 0.1176, 0.7952], ["Br", "2i", 0.2381, -0.0051, 0.4794], ["Br", "2i", 0.3136, 0.2816, 0.0192]], "relaxed_in": "r²SCAN", "starting_structure": "a calculated one from the Materials Project"}, "ground_state": {"method": "r²SCAN", "program": "our DFT code", "energy_above_hull_meV_per_atom": 0, "magnetic_order_without_4f_moments": "none"}, "notes_on_the_results": {"notes": ["The crystal is so anisotropic that its polycrystal's shear modulus, and what follows from that, is only a rough guide."]}, "run_times": {"this_property": ["Our DFT code, r²SCAN relaxation in a fixed cell for the elastic constants, 2 runs (28 atoms, 48 k-points, 6 steps): 46 s to 1.9 min each on 16 vCPUs.", "Our DFT code, r²SCAN relaxation in a fixed cell for the elastic constants, 10 runs (28 atoms, 48 k-points): from 1.7 min to 5.0 min (both of those: 6 steps) on 4 vCPUs, summing to 31 min.", "Our DFT code, r²SCAN relaxation in a fixed cell for the elastic constants (28 atoms, 48 k-points, 3 steps): 5 s on one H100 GPU.", "Together these used 2.8 vCPU-hours and 5 s of an H100."]}}